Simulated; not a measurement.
{"formula": "Sr4Ca8Mg", "space_group": "C2/m", "property": "relaxed structure and formation energy", "method": {"name": "r²SCAN", "program": "dft", "known_error": "On alloys and other crystals with few anions or none in our tests, it missed measured formation enthalpies by 0.05 eV per atom and volumes by 1.5% on average. Its competing phases and elements may have used any of our builds. Put on one zero, their energies agreed within 0.13 meV per atom in nine of ten, but about one magnetic run in fifty ended in another state."}, "notes": ["A learned potential took the relaxation's first steps, and DFT finished it. No distortion of lower symmetry was looked for, except any that an order of spins or orbitals brings, so the crystal may be unstable against one.", "The hull is built from a list of measured and predicted phases of these elements, in the same method. Most of those were relaxed by a learned potential and then loosely by DFT, which in a few left the potential's cell as it was.", "The states at the Fermi level are averaged over about 0.1 eV.", "A label such as Sr1 counts that element's sites, in the structure's order.", "The formation energy is relative to fcc Sr (ferromagnetic in r²SCAN, unlike the real metal; the moments lower that metal by about 8 meV per Sr atom), fcc Ca and hcp Mg.", "Our list of phases has no other structure of this formula, so none was compared."], "values": {"formation_energy_eV_per_atom": 0.022, "energy_above_hull_meV_per_atom": 42, "cohesive_energy_eV_per_atom": 1.94, "band_gap_eV": 0.0, "states_at_fermi_level_per_eV_per_atom": 1.15, "unenhanced_sommerfeld_coefficient_mJ_per_K2_per_mol_of_atoms": 2.7, "density_g_per_cm3": 1.96, "volume_Å3_per_atom": 45.34, "magnetic_order": "none", "dimensions_of_bonding": 3, "is_polar": false, "nearest_neighbours_Å": {"Ca–Mg": 3.43, "Sr–Mg": 3.71, "Ca–Ca": 3.72, "Sr–Ca": 3.96}, "neighbours": {"Sr1": "9 Ca at 3.96 to 4.24 Å and 3 Sr (1 at 4.06 and 2 at 4.35 Å) [cuboctahedron]", "Sr2": "2 Mg at 3.71 Å, 10 Ca at 3.97 to 4.19 Å and 1 Sr at 4.09 Å", "Ca1 and Ca3": "1 Mg at 3.43 to 3.62 Å, 6 Ca at 3.72 to 4.20 Å and 4 Sr at 3.99 to 4.19 Å", "Ca2": "5 Ca at 3.73 to 4.34 Å and 5 Sr (2 at 3.96, 1 at 3.98 and 2 at 4.02 Å)", "Ca4": "6 Ca at 3.88 to 4.34 Å and 6 Sr at 3.97 to 4.24 Å", "Mg": "4 Ca (2 at 3.43 and 2 at 3.62 Å) and 4 Sr at 3.71 Å"}, "lowest_mixture_of_other_formulas": [{"formula": "Sr2Ca", "space_group": "P-3m1", "share_of_atoms": 0.462, "formation_energy_eV_per_atom": -0.01, "structure_is_from": "our own calculations"}, {"formula": "Ca", "share_of_atoms": 0.423}, {"formula": "CaMg2", "space_group": "P6_3/mmc", "share_of_atoms": 0.115, "formation_energy_eV_per_atom": -0.131, "structure_is_from": "the Materials Project"}], "energy_above_that_mixture_meV_per_atom": 42}, "structure": {"cell": {"a": 13.111, "b": 6.18, "c": 15.113, "beta": 105.71}, "sites": [["Sr", "4i", 0.1605, 0, 0.547], ["Sr", "4i", 0.4126, 0, 0.8654], ["Ca", "4i", 0.0921, 0, 0.7948], ["Ca", "4i", 0.211, 0, 0.2986], ["Ca", "4i", 0.2717, 0, 0.0711], ["Ca", "4i", 0.4815, 0, 0.6252], ["Mg", "2a", 0, 0, 0]], "relaxed_in": "r²SCAN", "before_relaxation": {"source": "a calculated one from the Alexandria database", "space_group": "C2/m", "cell": {"a": 12.974, "b": 6.086, "c": 15.041, "beta": 104.8}, "sites": [["Sr", "4i", 0.1606, 0, 0.5467], ["Sr", "4i", 0.413, 0, 0.8657], ["Ca", "4i", 0.0942, 0, 0.7945], ["Ca", "4i", 0.2101, 0, 0.2981], ["Ca", "4i", 0.2727, 0, 0.0704], ["Ca", "4i", 0.4815, 0, 0.6255], ["Mg", "2a", 0, 0, 0]]}}, "notes_on_the_results": {"notes": ["The relaxed crystal is itself among the listed phases, one from Alexandria.", "No lower state came from starting with parallel or opposed spins. The first, coarse run had moments, which died in the relaxation."]}, "run_times": {"relaxation_and_ground_state": ["The learned potential PET-MAD, first guess at the structure, which DFT may not use (13 atoms): 14 s on 4 vCPUs (AMD EPYC).", "r²SCAN single point, 2 runs (13 atoms): 21 s (54 k-points, light settings) and 73 s (25 k-points, spin-polarised) on 4 vCPUs (AMD EPYC).", "r²SCAN single point, 10 runs (13 atoms, 54 k-points, spin-polarised, light settings): 16 to 53 s each on 16 vCPUs (AMD EPYC), summing to 4.4 min.", "r²SCAN relaxation, 3 runs (13 atoms): from 23 s (180 k-points, 3 steps) to 67 s (72 k-points, spin-polarised, 6 steps) on 16 vCPUs (AMD EPYC), summing to 2.5 min.", "r²SCAN single point with band energies (13 atoms, 100 k-points, bands at 146 k-points): 34 s on 16 vCPUs (AMD EPYC).", "Together these used 2.1 vCPU-hours."]}}